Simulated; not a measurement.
{"formula": "SrMgPt", "space_group": "Pnma", "property": "surface energy and work function", "of": {"face": "(1 0 1)", "termination": "SrPt, with Sr at 0.28 Å beneath it as cut"}, "method": {"name": "r²SCAN on a slab", "program": "dft", "known_error": "In our r²SCAN tests, work functions were 0.2 eV too low on average and up to 0.7 (37 faces of 16 crystals), and five elements' mean surface energies within 21% of measurement; compounds' are untested."}, "notes": ["The surface stress is rough: in our test on one face of a metal, it went from 0.8 to 1.9 N/m with the mesh and the thickness.", "The cut breaks 11.8 Sr–Mg (3.52 to 3.61 Å), 11.8 Sr–Pt (3.18 to 3.26 Å), 7.9 Sr–Sr (3.80 Å) and 3.9 Mg–Pt (2.97 Å) bonds per nm², for the two new faces together.", "The slab is bare and stoichiometric. A learned potential (PET-OMat) chose its cut and starting positions, from which r²SCAN relaxed it. A reconstruction may have been missed, and no other thickness was tried.", "The values leave out spin–orbit coupling."], "values": {"surface_energy_J_per_m2": 0.69, "work_function_eV": 2.6, "tensile_surface_stress_averaged_over_directions_N_per_m": 1.0, "outer_atoms_move_out_from_slab_middle_A": {"Pt": -0.32, "Sr": 0.13}}, "structure": {"cell": {"a": 7.572, "b": 4.431, "c": 8.594}, "sites": [["Sr", "4c", 0.0278, 0.25, 0.1778], ["Mg", "4c", 0.1364, 0.25, 0.5617], ["Pt", "4c", 0.2806, 0.25, 0.8829]], "relaxed_in": "r²SCAN", "starting_structure": "a calculated one from the Materials Project", "slab": {"atoms": 24, "thickness_A": 11.4, "surface_cell": {"a": 4.43, "b": 11.45, "gamma": 90.0}}}, "ground_state": {"method": "r²SCAN", "program": "dft", "energy_above_hull_meV_per_atom": 0, "magnetic_order": "none"}, "run_times": {"this_property": ["The learned potential PET-OMat, first guess at the structure, which DFT may not use (12 atoms): 11 s on 4 vCPUs (Intel Xeon).", "The learned potential PET-OMat, screening and relaxations of candidate slabs, 3 runs (at most 112 atoms): from 33 s (1 face) to 2.9 min (13 faces) on 16 vCPUs, summing to 4.1 min.", "r²SCAN relaxation in a fixed cell, 3 runs (24 atoms, cell with vacuum, 4 steps): from 32 s to 41 s (both of those: 45 k-points) on 16 vCPUs (AMD EPYC), summing to 1.9 min.", "r²SCAN single point, 6 runs: from 17 s (12 atoms, 819 k-points) to 72 s (24 atoms, 104 k-points, cell with vacuum) on 16 vCPUs (AMD EPYC), summing to 3.4 min.", "Together these used 2.5 vCPU-hours.", "These runs were for 3 cuts of its faces together."]}}